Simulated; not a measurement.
{"formula": "BaSrAuSi3", "space_group": "Fmmm", "property": "Mössbauer parameters", "of": {"nucleus": "197Au"}, "method": {"name": "r²SCAN", "program": "dft", "known_error": "Those of linear gold(I) were 11 to 38% too small, and those of square-planar gold(III) up to 1.9 mm/s off, most of all where the measured one is near zero."}, "notes": ["Spin–orbit coupling is left out, which can move the gradients at and beside Au. In our tests it moved some heavy elements' by next to nothing, and Bi's in Bi₂Se₃ by over half.", "The line was fitted to shifts from −1.47 to +2.45 mm/s, so one outside that range may be further off."], "values": {"sites": {"Au": {"isomer_shift_mm_per_s": null, "quadrupole_splitting_mm_per_s": 4.56, "Vzz_1e21_V_per_m2": 42.8, "asymmetry": 0.17, "Vzz_axis": "along b"}}}, "structure": {"cell": {"a": 8.434, "b": 9.691, "c": 14.666}, "sites": [["Ba", "8f", 0.25, 0.25, 0.25], ["Sr", "8h", 0, 0.2466, 0], ["Au", "8i", 0, 0, 0.3368], ["Si", "8i", 0, 0, 0.1618], ["Si", "16n", 0.2449, 0, 0.0803]], "relaxed_in": "r²SCAN", "starting_structure": "a calculated one from the Open Quantum Materials Database"}, "ground_state": {"method": "r²SCAN", "program": "dft", "energy_above_hull_meV_per_atom": 18, "magnetic_order": "none"}, "notes_on_the_results": {"notes": ["The parameters are for atoms at rest. Velocities are for the γ ray of 77.3 keV. The splitting has the sign of eQVzz, for the ground level's tabulated quadrupole moment Q of +547 mb (Stone, IAEA, INDC(NDS)-0833, 2021).", "At Au the isomer shift comes out as +3.86 mm/s.", "By Löwdin's projections in the DFT code, Au's d orbitals hold 9.59 electrons, and dxy + dx²−y² − (dxz + dyz)/2 − dz² is −0.06, with z along the axis of Vzz. These counts move charge from anions to cations, so they compare only between sites with like neighbours, and to about 0.03 electron. A positive imbalance makes Vzz more positive, but uneven p orbitals, which aren't counted, often outweigh it.", "The isomer shift is against a source in Pt, from the density at the nucleus by a straight line that is fitted to the measured shifts of 12 sites. It misses those by nearly a fifth of their range, so the shift isn't given as a value.", "The remaining notes are on the crystal's structure and ground state.", "Another structure of this formula, one from OQMD in space group Fmmm too but with its atoms arranged differently, lies 12 meV per atom below the crystal."]}, "run_times": {"this_property": ["r²SCAN single point with electric field gradients (12 atoms, 720 k-points): 77 s on 4 vCPUs (Intel Xeon).", "r²SCAN single point with electric field gradients on a coarser k-mesh as a check (12 atoms, 288 k-points): 1.7 min on 4 vCPUs (Intel Xeon).", "r²SCAN single point (12 atoms, 288 k-points): 12 s on 16 vCPUs (AMD EPYC).", "Together these used 15 vCPU-minutes."]}}